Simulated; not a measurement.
{"formula": "SrTeO4", "space_group": "Pbcn", "property": "Seebeck coefficient against doping and temperature", "of": {"carriers": "electrons"}, "method": {"name": "Boltzmann equation at a constant relaxation time, on r²SCAN's bands with spin–orbit coupling", "program": "The DFT code and BoltzTraP2 26.3.1", "known_error": "In our only tests with gaps over 1 eV in r²SCAN, on three oxides and TiCoSb, whose gaps reach 2.2 eV, it fell short of all 14 measured coefficients, typically by a third. Our checks add no k-points between the lines that a note describes, so a value can occasionally be off by several times what they show, above all where many bands cross near an edge, as in a supercell."}, "notes": ["Each mass is that of one parabolic band with as many electrons and the same conductivity or Seebeck coefficient.", "The values without an axis are for grains of all orientations side by side.", "While one sign of carrier conducts, the coefficient depends on how the relaxation time changes with energy, and not on its length. The second set of values has scattering in proportion to the density of states, which in doped crystals missed measurements by more, nearly always falling short, and sometimes had the wrong sign.", "The highest power factor is sought among the dopings of 10¹⁷ to 10²¹ per cm³ that give the coefficient the carriers' own sign, and leave the Fermi level within 0.5 eV of the gap.", "Doping only moves the Fermi level in the static crystal's bands, which is crude at 10²¹ per cm³. Phonon drag and polarons are left out, and whether the crystal can be so doped or so heated isn't calculated.", "The remaining notes are on the crystal's structure and ground state.", "The gap in r²SCAN is typically 20 to 30% too narrow, by our tests."], "values": {"net_doping_per_cm3": [1e+18, 1e+19, 1e+20, 1e+21], "seebeck_coefficient_microvolt_per_K": {"300 K": [-418, -226, -77, -17], "600 K": [-510, -314, -138, -34], "900 K": [-565, -368, -183, -51]}, "seebeck_coefficient_with_scattering_by_density_of_states_microvolt_per_K": {"300 K": [-370, -182, -46, 6], "600 K": [-457, -262, -91, 8], "900 K": [-507, -310, -127, 5]}, "seebeck_coefficient_by_axis_microvolt_per_K": {"a": {"300 K": [-417, -226, -76, -16], "600 K": [-508, -312, -136, -30], "900 K": [-562, -365, -179, -42]}, "b": {"300 K": [-418, -227, -77, null], "600 K": [-511, -315, -138, -26], "900 K": [-565, -368, -181, -38]}, "c": {"300 K": [-418, -227, -77, -22], "600 K": [-511, -315, -139, -44], "900 K": [-568, -371, -186, -67]}}, "conductivity_over_relaxation_time_1e18_per_ohm_m_s": {"300 K": [0.049, 0.49, 4.5, 28], "600 K": [0.046, 0.45, 4.3, 27], "900 K": [0.042, 0.42, 4.0, 26]}, "conductivity_over_relaxation_time_by_axis_1e18_per_ohm_m_s": {"a": {"300 K": [0.039, 0.39, 3.5, 20], "600 K": [0.036, 0.36, 3.3, 20], "900 K": [0.033, 0.33, 3.1, 18]}, "b": {"300 K": [0.052, 0.52, 4.8, null], "600 K": [0.049, 0.48, 4.5, 27], "900 K": [0.045, 0.45, 4.2, 25]}, "c": {"300 K": [0.056, 0.56, 5.1, 35], "600 K": [0.052, 0.52, 4.9, 34], "900 K": [0.049, 0.49, 4.6, 33]}}, "fermi_level_above_the_conduction_band_bottom_eV": {"300 K": [-0.06, 0.01, 0.13, 0.49], "600 K": [-0.18, -0.05, 0.11, 0.48], "900 K": [-0.32, -0.14, 0.08, 0.46]}, "conductivity_mass_in_electron_masses": {"300 K": [0.57, 0.58, 0.63, 1.0], "600 K": [0.62, 0.62, 0.66, 1.0], "900 K": [0.67, 0.67, 0.71, 1.1]}, "seebeck_mass_in_electron_masses": {"300 K": [0.56, 0.56, 0.57, 0.56], "600 K": [0.57, 0.57, 0.58, 0.58], "900 K": [0.58, 0.58, 0.59, 0.58]}, "highest_power_factor_over_relaxation_time_1e10_W_per_m_K2_s": {"300 K": 3.0, "600 K": 8.1, "900 K": 14}, "doping_at_that_power_factor_per_cm3": {"300 K": 4e+19, "600 K": 1e+20, "900 K": 2e+20}, "seebeck_coefficient_at_that_power_factor_microvolt_per_K": {"300 K": -134, "600 K": -140, "900 K": -148}, "gap_of_these_bands_eV": 3.19}, "structure": {"cell": {"a": 5.6, "b": 13.15, "c": 5.03}, "sites": [["Sr", "4c", 0, 0.1664, 0.25], ["Te", "4c", 0, 0.4302, 0.25], ["O", "8d", 0.1874, 0.4577, 0.5724], ["O", "8d", 0.2143, 0.3333, 0.1314]], "relaxed_in": "r²SCAN", "starting_structure": "a measured one from the Crystallography Open Database"}, "ground_state": {"method": "r²SCAN", "program": "dft", "energy_above_hull_meV_per_atom": 0, "magnetic_order": "none"}, "notes_on_the_results": {"notes": ["The bands have a gap of 3.19 eV, against a gap of 3.18 eV without spin–orbit coupling.", "The sums count the calculated bands' states within 1.2 eV of the band edges, with BoltzTraP2's limit on the Fermi function's argument (fd._FD_XMAX) set to 60. For the second set, our script finds the mean squared velocity at each energy in bins of 0.005 meV, on up to eight randomly shifted k-meshes.", "BoltzTraP2 interpolated the bands from 450 k-points that symmetry leaves distinct, and misses further points near the edges by about 2 meV. The crystal's lattice planes lie up to 13.2 Å apart, so each k-point near a band edge was put on a line of 16 across the zone, at right angles to those planes. As a check, the sums were repeated with lines of half as many, and with a Fourier series that is smoother from one line to the next, each time with other random shifts. That changes the given tables of Seebeck coefficients and conductivities by 5% or less, with a coefficient's size taken as at least 86 μV/K and at most 500. Any that it changes by over 5%, or doesn't give, is null, as is an axis's coefficient wherever its conductivity is. So is any mass or power factor that rests on one, or itself changes by over 10%, or whose best doping isn't settled."]}, "run_times": {"this_property": ["r²SCAN+SOC single point with band energies, 5 runs (24 atoms, 24 k-points): from 36 s (bands at 27 k-points) to 4.8 min (bands at 174 k-points) on 16 vCPUs, summing to 12 min.", "BoltzTraP2, band interpolation and Boltzmann transport, 3 runs (24 atoms, 18 bands): from 19 s (245 irreducible k-points) to 30 s (450 irreducible k-points) on 4 vCPUs (AMD EPYC), summing to 70 s.", "Together these used 3.2 vCPU-hours."]}}